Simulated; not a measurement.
{"formula": "TmMn2", "space_group": "P6_3/mmc", "property": "surface energy and work function", "of": {"face": "(1 0 -1 1)", "terminations": ["Tm, with Tm at 0.68 Å and 2 Mn at 1.35 Å beneath it as cut", "Mn, with Mn at 0.43 Å and TmMn at 0.76 Å beneath it as cut"]}, "method": {"name": "r²SCAN on a slab", "program": "our DFT code", "known_error": "In our r²SCAN tests on four faces of Fe and Ni, work functions were 0.25 to 1.0 eV too low, and Fe's mean surface energy matched measurement; other magnets' are untested."}, "notes": ["The slab was started in the crystal's magnetic order, and no other was tried at the face.", "The surface stress is rough: in our test on one face of a metal, it went from 0.8 to 1.9 N/m with the mesh and the thickness.", "The moments are sizes, for each element's outermost atoms, however deep those lie. Each is within a sphere whose radius is about 0.4 of its atom's shortest bond, so a change in that bond at the face changes the value by that alone.", "The slab's two sides differ, so its energy and stress are their means, and any pair of numbers is in the order of the terminations.", "The slab is bare and stoichiometric. A learned potential (PET-OMat) chose its cut and starting positions, from which r²SCAN relaxed it, with its middle held. A reconstruction may have been missed, and no other thickness was tried.", "The remaining notes are on the crystal's structure and ground state.", "A real form can lie above another if it is made at high pressure or temperature. DFT can also misrank two forms, as r²SCAN puts rutile above anatase, and hcp Co above bcc.", "Tm is calculated as trivalent, with its 4f electrons held in the core, so their moment and levels are left out. Its PAW file is pslibrary's, regenerated with an added f projector that was set by agreement with VASP.", "r²SCAN can give a metal moments that are too large, or that the real one lacks, and can choose the wrong order.", "r²SCAN's large moments on Mn made several metals' volumes over 5% too large in our tests."], "caution": "The crystal's structure or ground state is in some doubt; see the notes after the results.", "values": {"mean_surface_energy_J_per_m2": 1.63, "work_function_eV": [2.75, 3.5], "mean_tensile_surface_stress_averaged_over_directions_N_per_m": 0.8, "outer_atoms_move_out_from_slab_middle_A": [{"Tm": -0.12}, {"Mn": -0.15}], "moment_within_spheres_of_topmost_atoms_μB": [{"Mn": 3.83}, {"Mn": 4.11}], "their_moment_within_spheres_in_the_crystal_μB": [{"Mn": 3.79}, {"Mn": 3.81}]}, "structure": {"cell": {"a": 5.459, "c": 8.935}, "sites": [["Tm", "4f", "1/3", "2/3", 0.0622], ["Mn", "2a", 0, 0, 0], ["Mn", "6h", 0.832, 0.664, 0.25]], "relaxed_in": "r²SCAN", "starting_structure": "a calculated one from the Materials Project", "slab": {"atoms": 72, "thickness_A": 12.6, "surface_cell": {"a": 10.48, "b": 10.89, "gamma": 74.7}}}, "ground_state": {"method": "r²SCAN", "program": "our DFT code", "energy_above_hull_meV_per_atom": 10, "magnetic_order_without_4f_moments": "antiferromagnetic"}, "notes_on_the_results": {"notes": ["The cut breaks 34.5 Tm–Mn (3.13 to 3.30 Å), 12.7 Mn–Mn (2.70 to 2.81 Å) and 9.1 Tm–Tm (3.33 to 3.36 Å) bonds per nm², for the two new faces together.", "Another cut of this face gives 1.6 J/m², as the mean of its two sides.", "The remaining notes are on the crystal's structure and ground state.", "The crystal lies 10 meV per atom above another structure of this formula, one built by analogy with a form of TmFe₂, in space group Fd-3m.", "A non-collinear magnetic order, of which none was calculated, is likely to be lower.", "In its magnetic order, a distortion strains the crystal by up to 0.5% and shifts atoms by up to 0.10 Å, which is averaged out in the structure that is given."]}, "run_times": {"this_property": ["The learned potential PET-OMat, first guess at the structure, which DFT may not use (24 atoms): 9 s on 4 vCPUs (Intel Xeon).", "The learned potential PET-OMat, screening and relaxations of candidate slabs, 3 runs (at most 96 atoms): from 73 s (1 face) to 4.1 min (8 faces) on 16 vCPUs, summing to 6.5 min.", "Our DFT code, r²SCAN relaxation in a fixed cell, 3 runs (spin-polarised, cell with vacuum): from 6.7 min (48 atoms, 35 k-points, 7 steps) to 13 min (48 atoms, 28 k-points, 7 steps) on 16 vCPUs, summing to 29 min.", "Our DFT code, r²SCAN relaxation in a fixed cell (72 atoms, 16 k-points, spin-polarised, cell with vacuum, 8 steps): 32 min on 32 vCPUs (Intel Xeon).", "Our DFT code, r²SCAN single point, 7 runs (spin-polarised): from 1.8 min (24 atoms, 490 k-points) to 28 min (72 atoms, 30 k-points, cell with vacuum) on 16 vCPUs, summing to 61 min.", "Together these used 43 vCPU-hours.", "These runs were for 4 cuts of its faces together."]}}